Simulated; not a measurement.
{"formula": "Hf3ZrO8", "space_group": "P-1", "property": "point defect", "of": {"defect": "Nb on Hf's site", "site": ["Hf", "2i", 0.2236, 0.2084, 0.9794]}, "method": {"name": "DD-RSH-CAM supercell at one k-point, with the atoms held where r²SCAN left them after a search in PBEsol, and corrected for its size", "program": "VASP 6.6.1, with our DFT code for the band gap and the permittivities, and pydefect 0.10.1 for the correction", "known_error": "Seventeen donors' levels were 0.19 eV from measured ones on average, but the six deeper than 0.1 eV were 0.4 off and the worst 1.7."}, "notes": ["Each charge's spin was chosen in PBEsol, at a k-point that splits degenerate levels, so a higher one may be the true one. Only the nearest neighbours are listed, so longer bonds may be left out.", "The remaining notes are on the crystal's structure and ground state.", "The gap in r²SCAN is typically 20 to 30% too narrow, by our tests."], "caution": "Some of these results are doubtful; see the notes after them.", "values": {"host_band_gap_eV": 6.58, "stable_charges": null, "transition_levels": [{"charges": "+1/0", "above_valence_band_eV": 4.03, "below_conduction_band_eV": 2.54}, {"charges": "0/-1", "above_valence_band_eV": 4.83, "below_conduction_band_eV": 1.75}, {"charges": "-1/-2", "above_valence_band_eV": null, "below_conduction_band_eV": null}]}, "structure": {"cell": {"a": 5.124, "b": 5.304, "c": 10.385, "alpha": 89.94, "beta": 89.92, "gamma": 80.54}, "sites": [["Hf", "2i", 0.2232, 0.2082, 0.4791], ["Hf", "2i", 0.2236, 0.2084, 0.9794], ["Hf", "2i", 0.2244, 0.7089, 0.7712], ["Zr", "2i", 0.224, 0.7088, 0.2711], ["O", "2i", 0.0497, 0.9791, 0.1281], ["O", "2i", 0.0504, 0.4769, 0.1206], ["O", "2i", 0.0526, 0.9777, 0.6284], ["O", "2i", 0.0536, 0.4797, 0.6207], ["O", "2i", 0.4289, 0.3458, 0.8335], ["O", "2i", 0.4303, 0.342, 0.3333], ["O", "2i", 0.4306, 0.844, 0.4175], ["O", "2i", 0.4314, 0.8451, 0.9164]], "relaxed_in": "r²SCAN", "starting_structure": "an ordered model of a disordered alloy, made by putting other elements into a structure from the Materials Project or the Crystallography Open Database and relaxing it with the learned potential PET-OMat"}, "ground_state": {"method": "r²SCAN", "program": "our DFT code", "energy_above_hull_meV_per_atom": 0, "magnetic_order": "none"}, "notes_on_the_results": {"notes": ["Charges from +1 to −3 were calculated, in a supercell of 96 atoms whose images lie 10.6 Å apart. There, at one mean-value k-point, away from Γ, VASP relaxed 18 defect structures with PBEsol, and then, with r²SCAN, the best at each charge that the defect held. A relaxation stops, often at its first step in the second functional, once it is predicted to gain under 4 meV more in the first or 8 meV in the second, and that gain is counted. One that runs out of steps may have up to 50 meV left. The size correction (after Kumagai and Oba) uses a static permittivity of 15 to 21 by axis. Of three sites it is on the one that is lowest at a charge of +1, by 0.00 and 0.02 eV in PBEsol. Its other charges were started only there, and on another site its levels may differ.", "VASP then ran DD-RSH-CAM on five of the defect's structures and on the perfect cell, with the atoms held. Those are the states that were stable in r²SCAN or might become so, and the hybrid hasn't tested any other charge. The valence-band top is the perfect cell's highest level, moved by r²SCAN's step from its k-point to the true top, and the gap of 6.6 eV is DD-RSH-CAM's by our DFT code. These values leave out spin–orbit coupling, which hardly changes the ground state's gap. DD-RSH-CAM's share of exact exchange falls from 100% at short range to 22% at long range, which is the inverse of the crystal's electronic permittivity, and is half way between at 0.3 Å. Where a band edge is made of d levels whose shell isn't full, DD-RSH-CAM's gap can be far too wide: by 1 to 3 eV in the monoxides from MnO to NiO (Liu et al., 2020, J. Phys.: Condens. Matter 32, 015502). In our tests it is 0.7 eV too wide in TiO₂, whose shell is empty, and in LiCoO₂, whose cobalt has no moment, it is 6.5 eV where HSE06 gives 4.2.", "The study in r²SCAN has these doubts. At a charge of −2, but for the move of the conduction-band bottom to HSE06's, electrons are bound hardly more deeply than in the perfect crystal, if at all, and may lie on the host. So that charge isn't counted. Whether a charge more negative than −1 is stable isn't known, since that turns on an energy that this method can't give. The hybrid ran only on its structures, so a level beside a charge of −2 isn't settled here either.", "As the Fermi level rises through the gap, the defect's charge seems to go from +1 to 0, then −1, then −2. (+1/0) lies 4.03 eV above the valence-band top and 2.54 eV below the conduction-band bottom. (0/−1) lies 4.83 eV above the valence-band top and 1.75 eV below the conduction-band bottom. (−1/−2) isn't settled, and came out 6.47 eV above the valence-band top and 0.11 eV below the conduction-band bottom.", "Counting from the valence-band top, the study from r²SCAN's energies, in HSE06's gap of 5.5 eV, has (+1/0) at 3.68 eV; (0/−1) at 4.25 eV; (−1/−2) at 5.42 eV. That puts (+1/0) 1.83 eV, (0/−1) 1.26 eV and (−1/−2) 0.10 eV below HSE06's conduction-band bottom. Not all of that study's levels are settled.", "At a charge of +1, it has 7 O at 1.94 to 2.25 Å, where Hf had 7 O at 2.04 to 2.25 Å. At a charge of 0, with one unpaired electron and 94% of the atoms' spin on one Nb, it has 7 O at 2.03 to 2.27 Å, where Hf had 7 O at 2.04 to 2.25 Å. At a charge of −1, with two unpaired electrons and 92% of the atoms' spin on one Nb, it has 7 O at 2.13 to 2.29 Å, where Hf had 7 O at 2.04 to 2.25 Å. At a charge of −2, with one unpaired electron and 73% of the atoms' spin on one Nb, it has 7 O at 2.14 to 2.29 Å, where Hf had 7 O at 2.04 to 2.25 Å.", "Where Nb has a partly filled d or f shell, its levels are less sure, since its structures and spins are r²SCAN's, and a hybrid too can misplace such a shell. That near the conduction-band bottom, and at so high a charge, (−1/−2) may not lie in the gap at all, given the error of the correction for the cell's size."]}, "run_times": {"this_property": ["Our DFT code, r²SCAN DFPT permittivity and Born charges with their ground state (24 atoms, 40 k-points, further k-points of its own for the field's response): 30 s on 16 vCPUs (AMD EPYC).", "Our DFT code, RPA@r²SCAN dielectric matrix at one q-point with its ground state (24 atoms, 4 k-points, 1,162 empty bands, 150 eV screening cutoff): 43 s on 16 vCPUs (AMD EPYC).", "Our DFT code, DD-RSH-CAM single point (24 atoms, 18 k-points): 2.0 min on 16 vCPUs (AMD EPYC).", "Our DFT code, DD-RSH-CAM's screened stand-in single point with band energies (24 atoms, 18 k-points, bands at 2 k-points): 2.7 min on 16 vCPUs (AMD EPYC).", "Our DFT code, r²SCAN single point (24 atoms, 40 k-points): 18 s on 4 vCPUs (AMD EPYC).", "Our DFT code, HSE06 single point with band energies (24 atoms, 18 k-points, bands at 2 k-points): 1.8 min on 16 vCPUs (AMD EPYC).", "Our DFT code, r²SCAN single point with band energies (24 atoms, 72 k-points, bands at 4 k-points): 12 s on 16 vCPUs (AMD EPYC).", "Our DFT code, r²SCAN DFPT Γ-point phonons, permittivity and Born charges with their ground state (24 atoms, 40 k-points, further k-points of its own for the field's response): 94 s on 16 vCPUs (AMD EPYC).", "pydefect, finite-size charge corrections, 24 runs: 2 to 4 s each on 4 vCPUs (AMD EPYC), summing to 68 s.", "Its runs, timed or not, include those on the perfect crystal, and the semilocal search for the defect's structures."]}}